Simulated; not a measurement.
{"formula": "Mg5Zn4", "space_group": "P6_3/mcm", "property": "optical response and colour of a metal", "method": {"name": "r²SCAN", "program": "dft", "known_error": "In our tests on 21 metals, its reflectance near 633 nm missed the measured one by 4 percentage points in the median, but by 19 to 28 in copper, TiN and AuAl₂, and in an earlier test by 38 in VN."}, "notes": ["The spectrum is that of independent particles, without local fields or spin–orbit coupling. The free electrons' damping isn't calculated, but taken as 0.1 eV. The transitions between bands are smeared by 0.1 eV, and their lifetimes, which would smooth peaks and dips, are left out.", "A reflectance is a flat surface's at normal incidence, and the colour is that of its mirror reflection in daylight. They and ε are means over polarisations. The film is free-standing and has that mean ε, and the sunlight is AM1.5G. The sphere is far smaller than the wavelength, and a value for a range is a mean over photon energy.", "The lowest plasmon is taken as the first energy at which ε₁ rises through zero with an ε₂ under 2, or under 5 if that zero is sharp. The strongest peak of energy loss can lie far higher. Over 8 eV ε₁ often grazes zero, so the plasmon can be many eV wide, and another zero could have counted. Its energy hasn't been tested against measurement."], "structure": {"cell": {"a": 8.142, "c": 5.726}, "sites": [["Mg", "4d", "1/3", "2/3", 0], ["Mg", "6g", 0.2972, 0, 0.25], ["Zn", "2b", 0, 0, 0], ["Zn", "6g", 0.634, 0, 0.25]], "relaxed_in": "r²SCAN", "starting_structure": "a calculated one from the Alexandria database"}, "values": {"unscreened_plasma_energy_of_free_electrons_eV": 6.81, "least_unscreened_plasma_energy_over_polarisations_eV": 6.68, "polarisation_of_plasmon_and_onset": "none, as they are those of the mean ε", "lowest_plasmon_eV": 11.58, "interband_onset_eV": null, "reflectance_percent": {"450 nm": 86, "550 nm": 86, "633 nm": 87, "650 nm": 87}, "permittivity_at_633_nm": {"ε1": -32, "ε2": 15}, "interband_ε2": {"0.5 eV": 195, "0.75 eV": 122, "1 eV": 57, "1.25 eV": 36, "1.5 eV": 25, "2 eV": 14, "3 eV": 5.1, "5 eV": 1.1}, "plasmonic_quality_−ε1/ε2_at_633_nm": 2.1, "colour_CIELAB": {"L*": 94, "a*": 0, "b*": 0, "C*": 0}, "sunlight_absorbed_by_an_opaque_piece_percent": 12, "daylight_through_a_10_nm_film_percent": 18, "width_of_hyperbolic_range_eV": 0.0, "absorption_of_a_small_sphere_in_water_um2_per_um3": {"400 to 700 nm": 5.9, "700 to 1350 nm": 1.2}, "mean_interband_ε2_from_800_to_2500_nm": 78}, "ground_state": {"method": "r²SCAN", "program": "dft", "energy_above_hull_meV_per_atom": 85, "magnetic_order": "none"}, "notes_on_the_results": {"notes": ["The free electrons' plasma energy is 6.81 eV (6.7 across c and 7.1 along c). With the transitions between bands, the lowest plasmon lies at 11.58 eV, where the mean ε₁ rises through zero and ε₂, with the free electrons' part, is 0.31.", "The mean ε₂ of the transitions between bands is already over 1 at 0.3 eV, the lowest energy that is looked at, so no onset is given. A clear window, in which it stays under 1 just above the plasmon, is looked for only where the plasmon lies under 5 eV.", "At 633 nm, depending on the polarisation, it reflects 86% across c and 88% along c, a contrast of 2 points.", "The absorption of a small sphere of it in water has no strong, clear peak between 0.5 and 5 eV, but rises to 159 μm² per μm³ by 5 eV. The sphere's plasmon needs ε₁ near −3.5 and a small ε₂.", "The remaining notes are on the crystal's structure and ground state.", "Another structure of this formula, one from Alexandria in space group C2/m, lies 7 meV per atom below the crystal."]}, "run_times": {"this_property": ["r²SCAN single point with independent-particle optics (18 atoms, 216 k-points, 196 bands, k·p interpolation between the k-points): 3.4 min on 4 vCPUs (Intel Xeon)."]}}